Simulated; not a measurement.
{"formula": "MgIn4Ga", "space_group": "C2/m", "property": "orbital make-up of the electronic states", "method": {"name": "r²SCAN, with Löwdin's projections of the states", "program": "our DFT code", "known_error": "In our tests on 61 crystals, our DFT code and VASP agreed within 0.05 eV on a centre and 1 point on a share nine times in ten, but another choice of orbitals often changes a share by 10 to 60% of itself, and typically moves a centre by 0.1 eV, or by 0.3 for an early metal's d and 0.7 for a metal's p."}, "notes": ["Our DFT code projects the states on free atoms' orbitals, made orthogonal by Löwdin's method, and our own script averages over energy, so counts and shares are approximate.", "A shell's centre is the mean energy of the middle 80% of its filled states, over all its element's atoms, and its marks are the means around their 10% and 90% points. Its count includes its share of the bonds, so a formally empty shell has one too.", "Energies are from the Fermi level, and states are counted down to −17 eV. A shell may have gaps between its marks, so its centre is a mean and needn't be a level. Weight in a distant band can pull a mark far out, and the centre too.", "Densities of states are of both spins, and are converged to about 5%, except beside narrow peaks and in dips. Those at the Fermi level are averaged over about 0.1 eV, so beside a steep edge they take in its tail.", "The rest of the states lies in shells that aren't named, such as most elements' outer s, or in no orbital, as between the atoms. Most metals' empty p shells aren't projected on, so their neighbours' counts and shares take in part of that weight.", "These states are calculated without spin–orbit coupling, which would split In 5p."], "structure": {"cell": {"a": 5.579, "b": 9.893, "c": 5.456, "beta": 108.98}, "sites": [["Mg", "2a", 0, 0, 0], ["In", "4g", 0, 0.3371, 0], ["In", "4h", 0, 0.1622, 0.5], ["Ga", "2d", 0, 0.5, 0.5]], "relaxed_in": "r²SCAN", "starting_structure": "a calculated one from the Alexandria database"}, "values": {"filled_shells": {"In 5s": {"electrons_per_atom": 1.3, "centre_eV": -4.79, "lower_mark_eV": -8.7, "upper_mark_eV": -1.0}, "In 5p": {"electrons_per_atom": 1.9, "centre_eV": -3.65, "lower_mark_eV": -8.0, "upper_mark_eV": -0.6}, "Ga 4s": {"electrons_per_atom": 1.4, "centre_eV": -5.05, "lower_mark_eV": -8.8, "upper_mark_eV": -1.2}, "Ga 4p": {"electrons_per_atom": 1.9, "centre_eV": -3.37, "lower_mark_eV": -7.7, "upper_mark_eV": -0.6}}, "states_at_the_fermi_level_per_eV_per_atom": 0.39, "mean_states_per_eV_per_atom_in_ranges_from_the_fermi_level": {"−1.5 to 0 eV": 0.4, "−0.3 to 0 eV": 0.37, "0 to 0.3 eV": 0.41, "0 to 1.5 eV": 0.43}, "shares_at_the_fermi_level_percent": {"In 5p": 50, "In 5s": 23, "Ga 4p": 14, "Ga 4s": 5, "the rest": 9}, "states_at_the_fermi_level_per_eV_per_atom_of_its_element": {"In 5s": 0.13, "In 5p": 0.29, "Ga 4s": 0.11, "Ga 4p": 0.32}}, "ground_state": {"method": "r²SCAN", "program": "our DFT code", "energy_above_hull_meV_per_atom": 78, "magnetic_order": "none"}, "notes_on_the_results": {"notes": ["Within 1.5 eV of the Fermi level the density of states, per eV and atom and averaged over about 0.1 eV, is highest (0.46) at the upper end of that range. Within 1.5 eV of the Fermi level it is lowest (0.36) at the lower end of that range."]}, "run_times": {"this_property": ["Our DFT code, r²SCAN single point with density of states (6 atoms, 448 k-points, 2,548-point k-mesh for the density of states): 26 s on 16 vCPUs (AMD EPYC)."]}}